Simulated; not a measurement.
{"formula": "Ba3CuPtO6", "space_group": "C2/c", "property": "lattice thermal conductivity", "of": {"temperature_K": 300}, "method": {"name": "the phonons' Boltzmann equation with three-phonon, four-phonon and isotope scattering but none by spins, and wave-like tunnelling between branches, on forces from r²SCAN", "program": "The DFT code, phono3py 4.13 and FourPhonon 1.3, with our own scripts for the force constants", "known_error": "In our test of r²SCAN near 300 K on 44 crystals that are bonded in three dimensions, it lay typically 13% above single crystals' measured values and 50% above polycrystals', and one in ten was off by a factor of 2. None of those was a metal or a magnet, or held hydrogen."}, "notes": ["The crystal is taken as perfectly ordered, and any mixing of its elements on one kind of site, as in a solid solution, would usually lower the conductivity, and greatly if their masses differ widely.", "The conductivity is a mean over directions, for the perfect lattice as it is at 0 K, whether or not that survives to this temperature.", "The force constants were fitted to the forces in 70 randomly displaced supercells, with Born charges found by perturbation theory with PBEsol+U, on the crystal as relaxed in that, with a U of 7 eV on Cu.", "The forces are those of the antiferromagnetic state that was calculated, at 0 K. Heat that the spins carry is left out, and so is their scattering of phonons. That scattering would lower the lattice's part, above all where the spins are disordered. In our test at 300 K, MnF₂, MnO and MnTe, and NiO and Fe₂O₃ with a U, came out at 0.7 to 1.4 times their measured conductivities, but Cr₂O₃ at 3.4 times.", "The strongest bonds set the cubic forces' share, which says little of a loosely held atom.", "The carriers' medians are weighted by the heat that each mode carries, and that of the free path needn't be the product of the other two. These medians follow whichever modes still carry the heat, so more scattering can raise them.", "Branches are counted from the lowest at each wavevector.", "The phonons' mesh has 250 wavevectors, and a listed mode's share of the heat is that of all its equivalent wavevectors together. The modes nearest Γ also stand for the longer waves that the mesh misses, so their shares, and those of the lowest frequencies, depend on the mesh.", "Tunnelling between branches is in the conductivity, and is left out of the shares of the heat and of the medians.", "An element's sites are numbered in the order in which the structure lists them.", "The heat capacity and the diffusivity too are the vibrations' alone.", "Wavevectors q are in the reciprocal axes of the conventional cell.", "The values leave out spin–orbit coupling.", "The remaining notes are on the crystal's structure and ground state.", "r²SCAN can choose the wrong magnetic order, or give one to a crystal that really has none."], "caution": "The crystal's structure or ground state is in some doubt; see the notes after the results.", "structure": {"cell": {"a": 9.676, "b": 10.235, "c": 6.987, "beta": 93.34}, "sites": [["Ba", "4e", 0, 0.1, 0.25], ["Ba", "8f", 0.1822, 0.4246, 0.3781], ["Cu", "4e", 0, 0.6967, 0.25], ["Pt", "4c", 0.25, 0.25, 0], ["O", "8f", 0.0586, 0.3301, 0.0255], ["O", "8f", 0.1495, 0.0791, 0.9257], ["O", "8f", 0.2041, 0.312, 0.7251]], "relaxed_in": "r²SCAN", "starting_structure": "a guess, made by putting other elements into another crystal's structure, and relaxing or resizing it with learned potentials"}, "values": {"conductivity_W_per_m_K": 4.7, "conductivity_by_axis_W_per_m_K": {"a": 5.2, "b": 3.5, "c": 5.3}, "principal_conductivities_W_per_m_K": [3.5, 4.5, 6.2], "isotopically_pure_conductivity_W_per_m_K": 4.7, "conductivity_in_100_nm_grains_W_per_m_K": 3.3, "conductivity_by_axis_within_one_100_nm_grain_W_per_m_K": {"a": 3.7, "b": 2.3, "c": 3.7}, "frequency_below_which_heat_is_carried_in_100_nm_grains_cm-1": {"50%": 62, "90%": 179}, "percent_of_heat_by_the_lowest_three_branches_in_100_nm_grains": 57, "lattice_thermal_diffusivity_mm2_per_s": 2.1, "isochoric_heat_capacity_MJ_per_m3_K": 2.22, "heat_carriers": {"median_free_path_nm": 35, "median_speed_km_per_s": 2.3, "median_lifetime_ps": 14, "percent_of_heat_capacity_that_carries_half_the_heat": 0.99}, "frequency_below_which_heat_is_carried_cm-1": {"50%": 53, "90%": 154}, "percent_of_heat_by_frequency_cm-1": {"0 to 25": 10, "25 to 50": 38, "50 to 75": 23, "75 to 100": 7, "100 to 125": 8, "125 to 150": 4, "150 to 175": 3, "175 to 200": 1, "200 to 225": 1, "over 225": 5}, "percent_of_heat_by_branch": {"1": 22, "2": 26, "3": 22, "4": 3, "5": 1, "6": 1, "7 to 66": 26}, "modes_that_carry_the_most_heat": [{"branch": 3, "at": "q = (1/5, 0, 0)", "equivalent_wavevectors": 2, "frequency_cm-1": 31, "speed_km_per_s": 4.4, "lifetime_ps": 48, "percent_of_heat": 3.3}, {"branch": 3, "at": "q = (0, 1/5, 0)", "equivalent_wavevectors": 2, "frequency_cm-1": 29, "speed_km_per_s": 4.3, "lifetime_ps": 41, "percent_of_heat": 2.5}, {"branch": 3, "at": "q = (1/5, 1/5, 0)", "equivalent_wavevectors": 4, "frequency_cm-1": 41, "speed_km_per_s": 4.1, "lifetime_ps": 23, "percent_of_heat": 2.4}, {"branch": 2, "at": "q = (1/5, 0, 0)", "equivalent_wavevectors": 2, "frequency_cm-1": 20, "speed_km_per_s": 3.0, "lifetime_ps": 74, "percent_of_heat": 2.3}, {"branch": 2, "at": "q = (1/5, 1/5, 0)", "equivalent_wavevectors": 4, "frequency_cm-1": 26, "speed_km_per_s": 2.7, "lifetime_ps": 50, "percent_of_heat": 2.3}, {"branch": 3, "at": "q = (0, 1/5, 1/5)", "equivalent_wavevectors": 4, "frequency_cm-1": 53, "speed_km_per_s": 4.2, "lifetime_ps": 17, "percent_of_heat": 2.3}, {"branch": 3, "at": "q = (0, 0, 1/5)", "equivalent_wavevectors": 2, "frequency_cm-1": 45, "speed_km_per_s": 4.4, "lifetime_ps": 21, "percent_of_heat": 2.1}, {"branch": 2, "at": "q = (0, 0, 1/5)", "equivalent_wavevectors": 2, "frequency_cm-1": 28, "speed_km_per_s": 2.9, "lifetime_ps": 45, "percent_of_heat": 2.0}], "heat_capacity_weighted_anharmonic_linewidth_percent_of_frequency": 1.7, "cubic_forces_at_classical_thermal_displacements_percent_of_harmonic": 16, "four_phonon_percent_of_heat_carrying_phonons_scattering": 3, "tunnelling_percent_of_conductivity": 7}, "ground_state": {"method": "r²SCAN", "program": "dft", "energy_above_hull_meV_per_atom": 0, "magnetic_order": "antiferromagnetic"}, "notes_on_the_results": {"notes": ["The direction of the lowest principal value lies along b.", "The conductivity would be 3% higher without four-phonon scattering, and 1% lower in the relaxation-time approximation.", "Our own correction for the longest sound waves, which phono3py's mesh samples poorly, gives 14% of the conductivity.", "The grains' walls are taken to scatter every phonon. The conductivity in grains includes 0.31 W/(m K) of tunnelling, which was calculated again with the walls' scattering added to the modes' widths. The values by axis within one grain include tunnelling.", "Tunnelling isn't calculated again for the mean values without four-phonon scattering and with one isotope of each element, but is held at 0.31 W/(m K).", "By the fitted force constants, the lowest optical mode at Γ is 81 cm⁻¹, with 96% of its kinetic energy on Ba (50% on Ba1 and 46% on Ba2); and the lowest mode of the waves that double the cell, at q = (1/2, 1/2, 0), is 48 cm⁻¹, with 65% of its kinetic energy on Ba (57% on Ba2) and 16% on Pt. A mode can be low because its atoms are heavy, so these shares needn't show which atom is held most loosely.", "A separate calculation of its harmonic spectrum, by frozen waves, found no imaginary mode at its own wavevectors.", "The remaining notes are on the crystal's structure and ground state.", "Without a U, the gap in r²SCAN of a compound with moments on an open d shell can be several times too narrow."]}, "run_times": {"this_property": ["Drawing of randomly displaced supercells: 2 s on 4 vCPUs (AMD EPYC).", "r²SCAN single point, 74 runs (spin-polarised): from 21 s (66 atoms, 6 k-points) to 1.7 min (110 atoms, 12 k-points) on 16 vCPUs, summing to 61 min.", "PBEsol+U single point, 4 runs (22 atoms, spin-polarised): from 15 s (16 k-points, light settings) to 34 s (30 k-points) on 4 vCPUs (AMD EPYC), summing to 96 s.", "PBEsol+U single point (22 atoms, 128 k-points, spin-polarised): 37 s on 16 vCPUs (AMD EPYC).", "PBEsol+U search for the lowest filling of the orbitals, 2 runs (22 atoms, spin-polarised, light settings): 20 s (12 k-points) and 22 s (8 k-points) on 4 vCPUs (AMD EPYC).", "PBEsol+U relaxation (22 atoms, 54 k-points, spin-polarised, 6 steps): 39 s on 16 vCPUs (AMD EPYC).", "PBEsol+U single point with band energies, 2 runs (22 atoms, 128 k-points, spin-polarised): 40 s (bands at 21 k-points) and 73 s (bands at 129 k-points) on 16 vCPUs (AMD EPYC).", "PBEsol+U DFPT permittivity and Born charges with their ground state (22 atoms, 75 k-points, further k-points of its own for the field's response, spin-polarised): 1.7 min on 16 vCPUs (AMD EPYC).", "phono3py and FourPhonon, phonon Boltzmann transport with three-phonon scattering and randomly sampled four-phonon processes, after a fit of force constants to given forces (22 atoms, 250 three-phonon q-points): 7.3 min on 16 vCPUs (AMD EPYC).", "Together these used 20 vCPU-hours."]}}